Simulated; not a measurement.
{"formula": "LaAcNi2Sb2", "space_group": "P-3m1", "property": "Mössbauer parameters", "of": {"nucleus": "121Sb"}, "method": {"name": "r²SCAN", "program": "dft", "known_error": "In our tests its isomer shifts missed 16 measured ones by 0.5 mm/s on average, and its quadrupole couplings missed 83 measured ones of various elements, three of them Sb's, by 10% in the median."}, "notes": ["The parameters are for atoms at rest. Velocities are for the γ ray of 37.13 keV. The coupling is eQVzz, for the ground level's tabulated quadrupole moment Q of −543 mb (Stone, IAEA, INDC(NDS)-0833, 2021).", "The isomer shift is against InSb, from the density at the nucleus by a straight line that is fitted to the measured shifts of 16 sites. In our tests that line put InSb itself at +0.47 mm/s, and not at zero. How well it ranks similar crystals hasn't been tested.", "Spin–orbit coupling is left out, which can move the gradients at and beside Sb. In our tests it moved some heavy elements' by next to nothing, and Bi's in Bi₂Se₃ by over half."], "structure": {"cell": {"a": 4.431, "c": 8.731}, "sites": [["La", "1a", 0, 0, 0], ["Ac", "1b", 0, 0, 0.5], ["Ni", "2d", "1/3", "2/3", 0.2439], ["Sb", "2d", "1/3", "2/3", 0.7599]], "relaxed_in": "r²SCAN", "starting_structure": "a calculated one from the Alexandria database"}, "values": {"sites": {"Sb": {"isomer_shift_mm_per_s": 2.13, "quadrupole_coupling_mm_per_s": 2.04, "Vzz_1e21_V_per_m2": -4.64, "asymmetry": 0, "Vzz_axis": "along c"}}}, "ground_state": {"method": "r²SCAN", "program": "dft", "energy_above_hull_meV_per_atom": 78, "magnetic_order": "none"}, "notes_on_the_results": {"notes": ["By Löwdin's projections, Sb's valence shell holds 1.46 s and 3.82 p electrons, of which the p orbital along the axis of Vzz holds 1.32 electrons, and the two across it 1.25 each on average. These counts move charge from anions to cations, so they compare only between sites with like neighbours, and to about 0.03 electron. In our tests an imbalance of under 0.2 electron followed the gradient poorly. In a few test crystals an s electron was worth about −19 mm/s of shift, and a p electron +1."]}, "run_times": {"this_property": ["r²SCAN single point with electric field gradients (6 atoms, 3,087 k-points): 45 s on 16 vCPUs (Intel Xeon).", "r²SCAN single point with electric field gradients (6 atoms, 1,568 k-points): 55 s on 4 vCPUs (Intel Xeon).", "r²SCAN single point (6 atoms, 726 k-points): 44 s on 4 vCPUs (Intel Xeon).", "Together these used 19 vCPU-minutes."]}}